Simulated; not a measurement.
{"material": "amorphous Si₇₃B₂₇ oxide", "nominal_atomic_percent": {"B": 9.42, "O": 65.1, "Si": 25.48}, "how_its_cells_were_made": "The learned potential PET-MAD-S 1.6 cooled 6 melts of about 102 atoms (starting temperature 4200 to 4500 K) at 120 K/ps, with its pressure corrected to DFT's, to 45% of their starting temperature, and then to 300 K in a few ps. VASP, in r²SCAN+rVV10 without spin, then relaxed each glass's atoms and volume at 0 K. Springs kept the hot anions from pairing. So fast a quench leaves more disorder than a real glass has, and the composition may really crystallise or unmix.", "caution": "Some of these results are doubtful; see the notes after them.", "cell": "Number 4 of 6. One cell's values scatter about the glass's.", "atoms_in_the_cell": {"B": 8, "O": 64, "Si": 26}, "structure": {"method": "A learned potential's quench, last relaxed in r²SCAN+rVV10 by our DFT code.", "cubic_cell_side_angstrom": 11.53, "positions_angstrom": {"B": [[8.28, 1.91, 1.31], [9.23, 3.96, 5.24], [0.91, 2.04, 3.03], [7.11, 11.45, 0.07], [10.79, 9.84, 3.13], [4.88, 3.02, 4.36], [10.1, 9.96, 7.3], [4.4, 8.96, 3.76]], "O": [[11.09, 0.75, 0.72], [0.19, 10.13, 2.22], [5.59, 9.92, 9.1], [3.68, 10.36, 7.14], [10.2, 3.1, 4.85], [4.76, 2.53, 10.75], [11.5, 2.75, 2.34], [2.2, 8.28, 6.9], [9.62, 10.58, 3.41], [7.93, 6.03, 11.35], [1.71, 10.88, 0.27], [11.42, 1.13, 6.06], [7.56, 4.93, 2.19], [11.24, 10.62, 7.62], [3.39, 9.08, 4.67], [0.52, 3.61, 6.59], [6.05, 6.98, 5.35], [7.57, 2.3, 2.41], [1.65, 8.29, 11.35], [6.58, 1.26, 9.18], [6.11, 7.0, 1.56], [1.56, 5.87, 7.27], [1.53, 5.58, 11.2], [0.3, 3.15, 11.36], [9.59, 9.13, 8.25], [4.12, 2.44, 5.11], [9.52, 10.1, 6.08], [7.99, 0.75, 0.66], [8.04, 3.94, 4.56], [10.43, 5.26, 11.06], [5.68, 3.66, 3.56], [9.38, 4.83, 6.3], [5.68, 9.26, 4.16], [10.8, 8.76, 4.02], [11.35, 9.73, 10.26], [9.33, 2.68, 0.85], [5.18, 7.48, 7.77], [8.1, 3.18, 7.74], [5.65, 4.76, 0.38], [1.5, 10.55, 5.69], [6.78, 9.15, 6.71], [5.4, 3.01, 7.75], [3.72, 6.88, 0.36], [7.01, 5.57, 7.32], [4.0, 0.54, 9.3], [5.31, 8.9, 0.02], [2.76, 3.59, 7.91], [7.07, 8.16, 9.45], [4.5, 4.8, 9.43], [2.37, 10.01, 9.43], [1.49, 0.9, 2.49], [4.48, 5.23, 6.74], [9.74, 7.63, 10.34], [7.53, 10.24, 11.12], [6.85, 3.76, 9.85], [2.69, 7.06, 9.33], [0.25, 7.71, 8.62], [0.49, 4.35, 9.1], [1.84, 0.53, 7.84], [9.04, 5.5, 8.89], [1.21, 2.45, 4.29], [5.77, 0.23, 11.39], [8.12, 8.51, 4.55], [4.16, 8.54, 2.47]], "Si": [[1.39, 9.74, 10.7], [6.85, 5.69, 0.96], [8.4, 4.8, 7.59], [5.39, 4.01, 10.53], [0.75, 11.52, 6.77], [10.91, 2.35, 0.89], [7.28, 3.7, 3.17], [0.74, 11.43, 1.43], [6.17, 8.7, 8.15], [2.41, 6.92, 10.93], [0.1, 2.61, 5.44], [1.34, 4.35, 7.73], [5.24, 1.1, 10.13], [3.04, 11.12, 8.44], [4.79, 7.84, 1.13], [6.65, 8.5, 5.2], [1.7, 7.28, 8.04], [9.23, 6.1, 10.39], [4.25, 4.14, 7.93], [0.33, 4.62, 10.68], [6.79, 2.75, 8.57], [9.42, 9.45, 4.62], [6.39, 9.31, 10.43], [10.63, 8.57, 9.39], [5.68, 6.29, 6.77], [2.73, 9.55, 6.06]]}}, "density": {"method": "The volume that VASP's r²SCAN+rVV10 gave after the learned potential's quench.", "known_error": "It was 4% from the measured density (root mean square) in 45 oxide glasses and dense films.", "g_per_cm3": 1.99}, "thermal_conductivity": {"method": "Calculated by the harmonic theory of Allen and Feldman, in r²SCAN+rVV10 without spin, by our plane-wave PAW DFT code. That relaxed the cell's atoms again at its volume, to 0.003 eV/Å, and found its force constants by perturbation theory, at 500 eV and Γ. They were interpolated to 4×4×4 wavevectors, with the long-ranged forces of the Born charges. A mode's diffusivity sums its couplings to the others by the heat flux, and we gave that sum's delta function a Gaussian's standard deviation of 1.6 meV, which is four spacings of the lower half of the modes. The modes have Bose–Einstein statistics, and the structure is frozen at every temperature. Anharmonicity, the long free paths of sound waves, any electrons' heat and a film's interfaces are left out.", "known_error": "It usually reads low, and it failed its check on films. For about 55 bulk oxide glasses at room temperature, it gave a median 0.8 of the measured value, and 0.65 to 1.1 for eight in ten. About a quarter of those were measured as diffusivities, which we multiplied by our own heat capacities. For 19 oxide and nitride films the median was 0.8 too, but that range was 0.5 to 1.6, and it predicted the changes between one laboratory's films no better than assuming none. In–Zn and In–Ga–Zn oxides read 0.45 to 0.75, and no oxide of Hf or Zr could be checked. Other temperatures are nearly unchecked, and the cold values can be much lower still, as Si₃N₄'s was at 100 K.", "at_300_k_w_per_m_k": 0.703, "along_x_y_and_z_at_300_k_w_per_m_k": [0.669, 0.715, 0.727], "by_temperature_w_per_m_k": {"100 K": 0.355, "150 K": 0.488, "200 K": 0.582, "250 K": 0.651, "300 K": 0.703, "400 K": 0.777, "500 K": 0.824, "600 K": 0.855}}, "dielectric_response": {"method": "Perturbation theory in r²SCAN+rVV10 by our DFT code, on a shifted 2×2×2 mesh, with the ions' part from the harmonic modes at Γ. One soft mode can dominate that part in a cell.", "known_error": "These weren't themselves checked against measurements. In 356 oxide cells both constants were a median 2% above those of a method in VASP, whose static constant erred by about 25% against measured oxides. That one was 1.6 to 1.8 times too high for five of nine films with much La or Zr, and only 0.4 to 0.6 of the four highest measured constants, those of Nb₂O₅, SrTa₂O₆, LaLuO₃ and a bismuth borate.", "electronic_dielectric_constant": 2.04, "static_dielectric_constant": 3.41, "mean_born_charges_e": {"B": 2.09, "O": -1.53, "Si": 3.13}}, "notes_on_the_results": {"caution": ["In this cell, as last relaxed in r²SCAN+rVV10 by our DFT code, boron has only two neighbours within 2 Å at 1 of 8 sites. The learned potential's fast quench often leaves such atoms, which a real glass needn't have. In r²SCAN+rVV10, cells with them typically have a harmonic mode at 1,800 to 2,100 cm⁻¹, which cells without them lack."]}, "run_times": ["r²SCAN+rVV10 relaxation, perturbation theory with a field and Allen–Feldman sums in our DFT code (98 atoms): 473 s on 16 vCPUs (AMD EPYC)."]}